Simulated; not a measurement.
{"formula": "Ba2Co2P2N", "space_group": "C2/m", "property": "relaxed structure and formation energy", "method": {"name": "r²SCAN", "program": "dft", "known_error": "On magnetic metals in our tests, it missed measured formation enthalpies by 0.08 eV per atom and volumes by 2% on average. Its competing phases and elements may have used any of our builds. Put on one zero, their energies agreed within 0.13 meV per atom in nine of ten, but about one magnetic run in fifty ended in another state."}, "notes": ["A learned potential took the relaxation's first steps, and DFT finished it. No distortion of lower symmetry was looked for, except any that an order of spins or orbitals brings, so the crystal may be unstable against one.", "The hull is built from a list of measured and predicted phases of these elements, in the same method. Most of those were relaxed by a learned potential and then loosely by DFT, which in a few left the potential's cell as it was.", "In our tests the cohesive energies of 22 transition metals missed by 0.4 eV per atom on average, and a compound carries its elements' errors in proportion.", "The states at the Fermi level are averaged over about 0.1 eV.", "Our list of phases has no other structure of this formula, so none was compared.", "r²SCAN can give a metal moments that are too large, or that the real one lacks, and can choose the wrong order.", "r²SCAN puts the magnetic metals Cr, Fe and Co too low in energy beside many of their compounds, so this crystal's energy above the hull may be too high."], "values": {"formation_energy_eV_per_atom": -0.788, "energy_above_hull_meV_per_atom": 109, "cohesive_energy_eV_per_atom": 4.37, "band_gap_eV": 0.0, "states_at_fermi_level_per_eV_per_atom": 0.2, "unenhanced_sommerfeld_coefficient_mJ_per_K2_per_mol_of_atoms": 0.46, "density_g_per_cm3": 5.73, "volume_Å3_per_atom": 19.4, "magnetic_order": "antiferromagnetic", "kind_of_order_is_decided_in_this_method": true, "net_moment_μB_per_formula_unit": 0.0, "dimensions_of_bonding": 3, "is_polar": false, "nearest_neighbours_Å": {"Co–N": 1.79, "Co–P": 2.23, "Ba–N": 2.84}, "neighbours": {"Ba": "2 N at 2.84 Å, 5 P (1 at 3.09, 2 at 3.27 and 2 at 3.48 Å) and 4 Co (2 at 3.23 and 2 at 3.48 Å) [1 more P at 3.81 Å]", "Co": "1 N at 1.79 Å and 3 P (1 at 2.23 and 2 at 2.31 Å) [CoNP₃ tetrahedron, angles 100 to 118°]", "P": "3 Co (1 at 2.23 and 2 at 2.31 Å) and 5 Ba (1 at 3.09, 2 at 3.27 and 2 at 3.48 Å)", "N": "2 Co at 1.79 Å (180° apart) and 4 Ba at 2.84 Å"}, "shortest_distances_of_other_pairs_Å": {"Co–Co": 2.93, "Ba–Ba": 3.56}, "lowest_mixture_of_other_formulas": [{"formula": "BaCo2P2", "space_group": "I4/mmm", "share_of_atoms": 0.417, "formation_energy_eV_per_atom": -0.859, "structure_is_by_analogy": true}, {"formula": "Ba2PN3", "space_group": "P-1", "share_of_atoms": 0.286, "formation_energy_eV_per_atom": -1.112, "structure_is_by_analogy": true}, {"formula": "Ba3P2", "space_group": "I-42d", "share_of_atoms": 0.179, "formation_energy_eV_per_atom": -1.243, "structure_is_from": "the Materials Project"}, {"formula": "Co", "share_of_atoms": 0.119}], "energy_above_that_mixture_meV_per_atom": 109}, "structure": {"cell": {"a": 11.171, "b": 3.903, "c": 7.383, "beta": 122.45}, "sites": [["Ba", "4i", 0.4429, 0, 0.6838], ["Co", "4i", 0.1769, 0, 0.055], ["P", "4i", 0.2048, 0, 0.7778], ["N", "2a", 0, 0, 0]], "relaxed_in": "r²SCAN", "before_relaxation": {"source": "a calculated one from the Alexandria database", "space_group": "C2/m", "cell": {"a": 11.271, "b": 3.941, "c": 7.42, "beta": 123.69}, "sites": [["Ba", "4i", 0.4416, 0, 0.6809], ["Co", "4i", 0.1756, 0, 0.062], ["P", "4i", 0.2074, 0, 0.7863], ["N", "2a", 0, 0, 0]]}}, "notes_on_the_results": {"notes": ["Through its 5 P and 2 N, Ba shares faces with 3 Ba, edges with 5 Ba and 6 Co, and corners with 6 Ba and 7 Co. Through its 3 P and 1 N, Co shares edges with 6 Ba and 2 Co, and corners with 7 Ba and 3 Co (Co–N/P–Co 115 to 180°).", "The formation energy is relative to bcc Ba, ferromagnetic fcc Co (lower in r²SCAN than its usual form), black P (measured enthalpies usually start from red P or else from white P, which lies higher) and N₂ molecules.", "Its electrons could fill whole bands, but these overlap the next by at least 1.15 eV."]}, "run_times": {"relaxation_and_ground_state": ["The learned potential PET-OMat, first guess at the structure, which DFT may not use (7 atoms): 7 s on 4 vCPUs (AMD EPYC).", "r²SCAN single point, 11 runs (7 atoms): from 10 s (72 k-points, spin-polarised) to 29 s (240 k-points, spin-polarised, light settings) on 4 vCPUs (AMD EPYC), summing to 3.5 min.", "r²SCAN single point, 19 runs: from 8 s (14 atoms, 120 k-points, spin-polarised, light settings) to 34 s (7 atoms, 720 k-points, spin-polarised) on 16 vCPUs, summing to 4.3 min.", "r²SCAN relaxation, 4 runs (spin-polarised): from 16 s (7 atoms, 288 k-points, 5 steps) to 35 s (14 atoms, 140 k-points, 9 steps) on 16 vCPUs (AMD EPYC), summing to 95 s.", "r²SCAN single point with band energies (14 atoms, 400 k-points, bands at 236 k-points, spin-polarised): 74 s on 16 vCPUs (AMD EPYC).", "Together these used 2.1 vCPU-hours."]}}